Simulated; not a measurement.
{"material": "amorphous SiTiO₄ on monolayer WS₂", "family": "amorphous insulators on monolayer channels", "design": {"channel": "WS2", "host": "Si", "guest": "Ti", "share": 0.5, "nitrogen": 0}, "what": "one periodic stack of amorphous SiTiO₄ and monolayer WS₂, with two interfaces", "formula": "Ti20W12H8O84S24Si20", "method": "A stack is periodic, with one perfect trigonal prismatic sheet of 12 formula units between the two faces of a film of the insulator. The film was melted and quenched alone by the learned potential PET-MAD, with every mass set to 25 u, and four hydrogens on each face, which extra anions balance (two H₂O in an oxide). Restraints kept it within 21 Å, the anions apart, and each hydrogen on an anion near its face. That potential, with D3's dispersion, laid the sheet on the film and set the stack's height. Then r²SCAN+rVV10 relaxed its atoms for up to about eight steps at Γ, and r²SCAN at one other k-point lined up the sheet and the film's middle by the potentials at their atoms. The insulator's edges are medians over 6 cells of the glass alone, which PET-MAD quenched and r²SCAN relaxed. They are from PBE0 with 1/ε∞ of exact exchange, in one snapshot of PET-MAD's zero-point and 300 K vibrations. The sheet is cut from the 2H crystal, as r²SCAN+rVV10 relaxes that. Its edges are the free sheet's in HSE06, each moved as spin–orbit coupling moves r²SCAN's. The code is our DFT code, but for the crystal, the spin–orbit shifts and the glass's ε∞, which are VASP's.", "check_against_measurements": {"summary": "This method failed its check, against 20 barriers for holes by photoemission on MoS₂ and WS₂ of one or more layers. A change of insulator was 1.31 eV off (root mean square), where 0.5 was allowed and predicting no change gives 1.28. The values were 1.0 eV off, and the worst, one each of TiO₂ and ZnO, 2.5 eV. Three changes of channel on silica were 0.95 eV off, against 0.57. Six conduction edges by internal photoemission were from 0.4 eV too low to 1.4 eV too high. These figures are from before hydrogen was tethered to the anions in the melt. The channel's gap, which the barrier for electrons subtracts, is unchecked, as are the density, the permittivity and the bonds.", "properties": {}}, "caveats": ["The barriers rest on the dipoles of the film's faces, which the potential and the assumed amount of hydrogen set, and the standard errors leave that out. The potential feels no long-range field, and nothing keeps a film unpolarised. So a stack's barriers are for the film's middle, between faces whose own can differ by 2 eV. An insulator that is grown on a sheet may meet it quite differently, and its screening of the sheet's gap isn't included.", "A stack has a gap if r²SCAN gives it over 0.3 eV at its one k-point. The others are averaged in, and the mean is unsound if they are the majority.", "By our own rule, a cell is partly crystallised if its cations' strongest Bragg peak is over half a perfect crystal's. Glassy ones have 0.15 to 0.4 of it, and some lie between.", "The hybrid's gaps of these glasses can miss those of real films by about 2 eV either way. Silica's is 9.9 eV against a measured 8.9 (Afanas'ev and Stesmans, 2000).", "The quick quench leaves defects in some films, such as molecules of water, or silicon with under four anions."], "against_photoemission": "This very pair wasn't compared. In the check's SiO₂ on monolayer WS₂, the barrier for holes is 0.97 eV above one group's measured value. In the check's SiO₂ on multilayer WS₂, the insulator's conduction edge over the channel's valence edge is 0.59 eV above one group's measured value, and the barrier for holes is 0.85 eV above one group's measured value. This design may miss by another amount.", "this_stack": {"electron_barrier_ev": 0.627, "hole_barrier_ev": 3.867, "r2scan_gap_at_one_k_point_ev": 1.683}, "mean_of_all_stacks": {"electron_barrier_ev": 0.692, "hole_barrier_ev": 3.798, "percent_with_a_gap": 100.0}, "partly_crystallised": false, "strongest_bragg_peak_of_the_cations": 0.175, "closest_pair_across_without_hydrogen": {"atoms": "S–O", "angstrom": 3.0}, "hydrogens_on_no_anion": 0, "oxygens_with_two_or_more_hydrogens": 1, "silicons_with_under_four_anions": 0, "quench_ps": 14.4, "structure_from_learned_potential": {"lattice_angstrom": [[10.97, 0.0, 0.0], [-5.485, 9.5, 0.0], [0.0, 0.0, 27.061]], "sites_fractional": [["W", 0.1518, 0.6745, 0.0623], ["S", 0.818, 0.341, 0.0051], ["S", 0.8188, 0.3415, 0.1205], ["W", 0.3184, 0.0072, 0.0629], ["S", 0.9844, 0.675, 0.0051], ["S", 0.986, 0.6743, 0.1206], ["W", 0.1519, 0.1742, 0.0626], ["S", 0.8192, 0.8425, 0.0064], ["S", 0.8182, 0.8396, 0.1213], ["W", 0.3182, 0.5084, 0.0617], ["S", 0.9842, 0.1731, 0.0056], ["S", 0.9868, 0.1758, 0.1209], ["W", 0.4849, 0.841, 0.0625], ["S", 0.1509, 0.5074, 0.0043], ["S", 0.1526, 0.5089, 0.1197], ["W", 0.4852, 0.3405, 0.0621], ["S", 0.1515, 0.0071, 0.0053], ["S", 0.1526, 0.0086, 0.1206], ["W", 0.6516, 0.6742, 0.0631], ["S", 0.3185, 0.3403, 0.0043], ["S", 0.3193, 0.343, 0.1186], ["W", 0.8184, 0.0078, 0.064], ["S", 0.4868, 0.675, 0.0046], ["S", 0.4834, 0.6738, 0.1198], ["W", 0.6523, 0.1743, 0.0628], ["S", 0.3187, 0.8418, 0.0047], ["S", 0.3183, 0.8408, 0.1203], ["W", 0.8192, 0.5079, 0.0629], ["S", 0.4852, 0.1733, 0.005], ["S", 0.4856, 0.1748, 0.12], ["W", 0.9855, 0.8407, 0.0633], ["S", 0.652, 0.5072, 0.0056], ["S", 0.6513, 0.5071, 0.1205], ["W", 0.9853, 0.3414, 0.0627], ["S", 0.6534, 0.0081, 0.0055], ["S", 0.6506, 0.0075, 0.1209], ["O", 0.6206, 0.3481, 0.7635], ["O", 0.8788, 0.3581, 0.7914], ["O", 0.9465, 0.6546, 0.7605], ["O", 0.4271, 0.1913, 0.3063], ["O", 0.0243, 0.3371, 0.3683], ["O", 0.2084, 0.2243, 0.352], ["O", 0.6036, 0.6627, 0.6442], ["Si", 0.9249, 0.8035, 0.6457], ["Si", 0.7999, 0.6803, 0.8544], ["O", 0.6785, 0.7077, 0.8304], ["O", 0.1998, 0.5265, 0.3082], ["O", 0.802, 0.8973, 0.2383], ["O", 0.66, 0.9102, 0.6765], ["O", 0.6282, 0.6401, 0.3996], ["Ti", 0.1459, 0.806, 0.5031], ["O", 0.0905, 0.2972, 0.5766], ["Si", 0.4776, 0.3516, 0.757], ["Si", 0.4822, 0.604, 0.4276], ["O", 0.9342, 0.4855, 0.411], ["O", 0.0944, 0.8962, 0.6544], ["O", 0.7493, 0.2442, 0.3682], ["Ti", 0.4176, 0.3285, 0.4796], ["O", 0.7007, 0.7391, 0.3119], ["O", 0.4796, 0.5187, 0.4784], ["Ti", 0.802, 0.1125, 0.4969], ["O", 0.7191, 0.6968, 0.5204], ["O", 0.6925, 0.9889, 0.3413], ["O", 0.474, 0.3837, 0.6979], ["O", 0.1002, 0.6379, 0.643], ["Si", 0.9708, 0.293, 0.6124], ["Ti", 0.9154, 0.5044, 0.6439], ["Si", 0.6745, 0.7741, 0.6893], ["O", 0.4181, 0.0383, 0.7312], ["Ti", 0.7245, 0.7126, 0.2457], ["Si", 0.668, 0.08, 0.3833], ["Si", 0.9263, 0.6161, 0.3005], ["O", 0.8969, 0.8693, 0.5963], ["O", 0.3778, 0.4456, 0.3095], ["O", 0.3489, 0.229, 0.2164], ["Ti", 0.8717, 0.8701, 0.5314], ["O", 0.1637, 0.9226, 0.7735], ["Ti", 0.6831, 0.3149, 0.5487], ["Si", 0.2302, 0.6883, 0.3005], ["O", 0.3673, 0.9046, 0.6456], ["O", 0.4153, 0.6658, 0.8122], ["O", 0.3947, 0.0406, 0.8293], ["Ti", 0.5782, 0.7347, 0.5133], ["Ti", 0.9605, 0.3433, 0.7328], ["O", 0.5036, 0.7462, 0.4524], ["O", 0.4746, 0.4722, 0.7895], ["O", 0.9013, 0.4608, 0.3137], ["O", 0.3416, 0.2018, 0.7718], ["O", 0.1676, 0.0459, 0.278], ["O", 0.3679, 0.0061, 0.2309], ["O", 0.8597, 0.4319, 0.706], ["O", 0.3413, 0.6013, 0.6505], ["Si", 0.4626, 0.0518, 0.6747], ["Ti", 0.8237, 0.9813, 0.302], ["O", 0.2848, 0.7312, 0.7314], ["O", 0.8923, 0.3778, 0.5903], ["O", 0.292, 0.777, 0.3508], ["O", 0.7709, 0.5268, 0.8374], ["O", 0.6612, 0.3794, 0.6136], ["O", 0.333, 0.5093, 0.3999], ["O", 0.8377, 0.631, 0.2545], ["Ti", 0.3672, 0.5575, 0.2574], ["O", 0.509, 0.2804, 0.5248], ["Si", 0.7096, 0.6302, 0.3515], ["O", 0.2333, 0.8942, 0.5603], ["Ti", 0.4943, 0.347, 0.6354], ["O", 0.9619, 0.7953, 0.84], ["Si", 0.4539, 0.5938, 0.6147], ["O", 0.9433, 0.2983, 0.4862], ["Si", 0.9022, 0.3812, 0.3642], ["O", 0.5958, 0.7097, 0.7402], ["O", 0.1379, 0.4531, 0.7621], ["O", 0.2467, 0.4229, 0.2165], ["O", 0.0046, 0.8434, 0.4988], ["Si", 0.1197, 0.1902, 0.5434], ["O", 0.5046, 0.0372, 0.3882], ["O", 0.717, 0.9193, 0.5216], ["Ti", 0.9479, 0.4625, 0.4767], ["O", 0.8746, 0.6701, 0.3495], ["O", 0.4376, 0.3021, 0.4135], ["O", 0.7903, 0.6908, 0.9141], ["Si", 0.5423, 0.6409, 0.7944], ["O", 0.8492, 0.1303, 0.6237], ["Ti", 0.2735, 0.7156, 0.6661], ["O", 0.9621, 0.9842, 0.3407], ["Ti", 0.2061, 0.3986, 0.3532], ["O", 0.2373, 0.2595, 0.5005], ["O", 0.5392, 0.6146, 0.2287], ["O", 0.404, 0.1437, 0.6422], ["O", 0.8484, 0.1519, 0.721], ["Si", 0.3256, 0.0474, 0.7769], ["Si", 0.3282, 0.1122, 0.2582], ["Si", 0.0567, 0.7705, 0.7986], ["O", 0.9683, 0.0791, 0.5185], ["O", 0.0939, 0.7037, 0.2865], ["O", 0.9147, 0.1586, 0.2779], ["Ti", 0.3176, 0.9228, 0.3897], ["O", 0.1994, 0.9843, 0.3691], ["O", 0.7885, 0.4439, 0.5044], ["O", 0.6883, 0.157, 0.5327], ["O", 0.0888, 0.621, 0.5044], ["Ti", 0.4406, 0.3307, 0.3454], ["O", 0.1555, 0.7086, 0.8212], ["O", 0.5703, 0.3055, 0.8997], ["O", 0.03, 0.3737, 0.6642], ["O", 0.629, 0.1236, 0.6671], ["Ti", 0.8076, 0.4672, 0.7773], ["Si", 0.7506, 0.0791, 0.6732], ["Si", 0.13, 0.0562, 0.336], ["O", 0.3463, 0.7245, 0.2568], ["O", 0.4189, 0.4347, 0.6006], ["O", 0.1762, 0.1113, 0.581], ["O", 0.8396, 0.8206, 0.6915], ["Ti", 0.2432, 0.6275, 0.787], ["O", 0.6212, 0.4666, 0.3344], ["O", 0.269, 0.877, 0.4527], ["O", 0.7303, 0.0646, 0.436], ["Ti", 0.2296, 0.9969, 0.6097], ["O", 0.8674, 0.6386, 0.6363], ["O", 0.461, 0.6794, 0.5655], ["H", 0.9554, 0.1848, 0.2454], ["H", 0.417, 0.2432, 0.1911], ["H", 0.269, 0.3479, 0.2115], ["H", 0.3713, 0.9261, 0.2439], ["H", 0.6405, 0.3722, 0.877], ["H", 0.3644, 0.9482, 0.8423], ["H", 0.5138, 0.2227, 0.8799], ["H", 0.6983, 0.6296, 0.9276]]}, "structure_after_r2scan": {"lattice_angstrom": [[10.97, 0.0, 0.0], [-5.485, 9.5, 0.0], [0.0, 0.0, 27.061]], "sites_fractional": [["W", 0.1346, 0.6718, 0.0625], ["S", 0.8015, 0.3387, 0.0045], ["S", 0.8018, 0.3388, 0.1207], ["W", 0.3008, 0.0046, 0.0626], ["S", 0.9683, 0.6723, 0.0047], ["S", 0.9683, 0.6714, 0.1209], ["W", 0.1342, 0.1711, 0.0623], ["S", 0.8015, 0.8401, 0.0056], ["S", 0.8006, 0.8367, 0.1213], ["W", 0.301, 0.5056, 0.0618], ["S", 0.9666, 0.1708, 0.0049], ["S", 0.9692, 0.1728, 0.121], ["W", 0.468, 0.8388, 0.0626], ["S", 0.1337, 0.5051, 0.0042], ["S", 0.1352, 0.5057, 0.1203], ["W", 0.4677, 0.338, 0.0617], ["S", 0.1339, 0.004, 0.0046], ["S", 0.1348, 0.0054, 0.1208], ["W", 0.6342, 0.6719, 0.0629], ["S", 0.3006, 0.3378, 0.0038], ["S", 0.3015, 0.3392, 0.1188], ["W", 0.8011, 0.0052, 0.0636], ["S", 0.4688, 0.6728, 0.0043], ["S", 0.4663, 0.6714, 0.1203], ["W", 0.6353, 0.1721, 0.0626], ["S", 0.3014, 0.8386, 0.0045], ["S", 0.301, 0.838, 0.1206], ["W", 0.8019, 0.5053, 0.0626], ["S", 0.4677, 0.1704, 0.0044], ["S", 0.4684, 0.1721, 0.1199], ["W", 0.9679, 0.8381, 0.063], ["S", 0.6346, 0.5053, 0.005], ["S", 0.6341, 0.5043, 0.1205], ["W", 0.9681, 0.3387, 0.0626], ["S", 0.6358, 0.0054, 0.0049], ["S", 0.6337, 0.0052, 0.1211], ["O", 0.6239, 0.3532, 0.7574], ["O", 0.8782, 0.3545, 0.7893], ["O", 0.9507, 0.654, 0.7578], ["O", 0.4315, 0.1924, 0.3076], ["O", 0.034, 0.3426, 0.3709], ["O", 0.216, 0.2263, 0.3542], ["O", 0.6091, 0.6594, 0.6436], ["Si", 0.931, 0.8022, 0.6458], ["Si", 0.8003, 0.6769, 0.8528], ["O", 0.6787, 0.7032, 0.8284], ["O", 0.2094, 0.531, 0.3102], ["O", 0.8116, 0.9023, 0.2423], ["O", 0.668, 0.9098, 0.6724], ["O", 0.6397, 0.6407, 0.4028], ["Ti", 0.1478, 0.8035, 0.5034], ["O", 0.099, 0.3016, 0.5753], ["Si", 0.4777, 0.3513, 0.7526], ["Si", 0.4918, 0.6042, 0.4293], ["O", 0.9381, 0.4874, 0.4133], ["O", 0.1008, 0.8951, 0.6545], ["O", 0.7582, 0.2451, 0.3699], ["Ti", 0.4231, 0.3287, 0.4805], ["O", 0.7064, 0.738, 0.3147], ["O", 0.4859, 0.5186, 0.4804], ["Ti", 0.8062, 0.114, 0.4979], ["O", 0.7225, 0.6981, 0.5217], ["O", 0.6965, 0.988, 0.3421], ["O", 0.4671, 0.3783, 0.6933], ["O", 0.1075, 0.639, 0.6398], ["Si", 0.9771, 0.2951, 0.6106], ["Ti", 0.923, 0.5042, 0.6423], ["Si", 0.6798, 0.7739, 0.6879], ["O", 0.4224, 0.0378, 0.7293], ["Ti", 0.7316, 0.7161, 0.2484], ["Si", 0.6752, 0.0804, 0.3843], ["Si", 0.9341, 0.6188, 0.3027], ["O", 0.9053, 0.8708, 0.5964], ["O", 0.3839, 0.4452, 0.3102], ["O", 0.3494, 0.2326, 0.2191], ["Ti", 0.8771, 0.8712, 0.5316], ["O", 0.1674, 0.9218, 0.7721], ["Ti", 0.6841, 0.3123, 0.5488], ["Si", 0.2385, 0.6919, 0.3017], ["O", 0.3754, 0.9009, 0.6445], ["O", 0.417, 0.6661, 0.8105], ["O", 0.4004, 0.0453, 0.8274], ["Ti", 0.5837, 0.7396, 0.5151], ["Ti", 0.9631, 0.3415, 0.7318], ["O", 0.5115, 0.7471, 0.4534], ["O", 0.4742, 0.4724, 0.7847], ["O", 0.9094, 0.4632, 0.3157], ["O", 0.3442, 0.201, 0.7687], ["O", 0.172, 0.0443, 0.2811], ["O", 0.3714, 0.0098, 0.2313], ["O", 0.8663, 0.4318, 0.7042], ["O", 0.3468, 0.5965, 0.6526], ["Si", 0.4681, 0.0494, 0.673], ["Ti", 0.8356, 0.9881, 0.3042], ["O", 0.2839, 0.7327, 0.7305], ["O", 0.8976, 0.3785, 0.5879], ["O", 0.3015, 0.781, 0.352], ["O", 0.7736, 0.5245, 0.8344], ["O", 0.6653, 0.378, 0.6132], ["O", 0.3442, 0.5103, 0.4006], ["O", 0.844, 0.6341, 0.2576], ["Ti", 0.3745, 0.5612, 0.2583], ["O", 0.5065, 0.2752, 0.528], ["Si", 0.7182, 0.6306, 0.3539], ["O", 0.2381, 0.8931, 0.56], ["Ti", 0.4942, 0.3431, 0.6314], ["O", 0.9614, 0.7933, 0.8373], ["Si", 0.4582, 0.5929, 0.6149], ["O", 0.9473, 0.2993, 0.4871], ["Si", 0.9101, 0.3838, 0.3662], ["O", 0.5989, 0.7153, 0.7388], ["O", 0.1409, 0.454, 0.7603], ["O", 0.2528, 0.4271, 0.2183], ["O", 0.0081, 0.8441, 0.4982], ["Si", 0.1258, 0.192, 0.5428], ["O", 0.5128, 0.0407, 0.3908], ["O", 0.7229, 0.9219, 0.5238], ["Ti", 0.9469, 0.4614, 0.4789], ["O", 0.8835, 0.6715, 0.3523], ["O", 0.4449, 0.3022, 0.4155], ["O", 0.7913, 0.6834, 0.9122], ["Si", 0.5436, 0.6406, 0.7922], ["O", 0.8554, 0.132, 0.6208], ["Ti", 0.2783, 0.7128, 0.6652], ["O", 0.9688, 0.9857, 0.3444], ["Ti", 0.2143, 0.4009, 0.3541], ["O", 0.2409, 0.2599, 0.499], ["O", 0.5477, 0.6194, 0.2308], ["O", 0.4088, 0.1397, 0.64], ["O", 0.854, 0.1506, 0.7183], ["Si", 0.3293, 0.0472, 0.7749], ["Si", 0.3311, 0.1135, 0.2593], ["Si", 0.0583, 0.7693, 0.7968], ["O", 0.9734, 0.0802, 0.5187], ["O", 0.1014, 0.7063, 0.2887], ["O", 0.933, 0.167, 0.2818], ["Ti", 0.3256, 0.9244, 0.3916], ["O", 0.2071, 0.9872, 0.3727], ["O", 0.7853, 0.4442, 0.5047], ["O", 0.6877, 0.1533, 0.533], ["O", 0.0884, 0.6184, 0.5073], ["Ti", 0.4468, 0.3323, 0.3464], ["O", 0.1554, 0.7064, 0.8203], ["O", 0.5642, 0.322, 0.8984], ["O", 0.0342, 0.3759, 0.6623], ["O", 0.6346, 0.1229, 0.6651], ["Ti", 0.8099, 0.4668, 0.7747], ["Si", 0.7566, 0.0788, 0.6703], ["Si", 0.137, 0.0576, 0.339], ["O", 0.3541, 0.7284, 0.2581], ["O", 0.4233, 0.4364, 0.5972], ["O", 0.1831, 0.1143, 0.5807], ["O", 0.8442, 0.818, 0.6913], ["Ti", 0.2447, 0.6276, 0.7858], ["O", 0.6285, 0.4673, 0.3366], ["O", 0.2741, 0.8703, 0.4539], ["O", 0.7378, 0.0627, 0.4368], ["Ti", 0.2332, 0.9965, 0.6089], ["O", 0.8736, 0.638, 0.6352], ["O", 0.465, 0.6849, 0.5674], ["H", 0.9587, 0.1974, 0.248], ["H", 0.4086, 0.2426, 0.1912], ["H", 0.2735, 0.3506, 0.213], ["H", 0.377, 0.9293, 0.2425], ["H", 0.6391, 0.3757, 0.875], ["H", 0.3724, 0.9555, 0.8423], ["H", 0.5039, 0.2342, 0.8817], ["H", 0.7069, 0.6086, 0.9271]]}, "definitions": "The barrier for holes is the channel's valence edge less the insulator's, and that for electrons is the insulator's conduction edge less the channel's. By our own rule, the glass's valence edge passes over one filled level for every 20 anions, which in oxides usually puts it 0.2 to 0.7 eV under the highest, and with nitrogen can put it further. Its conduction edge passes over up to as many empty levels that are spread over fewer than ten atoms.", "run_times": ["r²SCAN and HSE06 on the channel in our DFT code, 2 runs (3 to 12 atoms): 22 to 28 s each on 16 vCPUs (AMD EPYC, Intel Xeon).", "melt, quench and vibrations of the glass with PET-MAD, 6 runs (108 atoms): 1,523 to 1,794 s each on 4 vCPUs (AMD EPYC).", "r²SCAN relaxation of the glass in our DFT code, 6 runs (108 atoms): 120 to 545 s each on 16 vCPUs (AMD EPYC, Intel Xeon).", "levels of the glass in our DFT code, once with HSE06 and twice with dielectric-dependent PBE0, 6 runs (108 atoms): 301 to 599 s each on 16 vCPUs (AMD EPYC, Intel Xeon).", "melt and quench of the film with PET-MAD, 16 runs (132 atoms): 2,053 to 3,005 s each on 4 vCPUs (AMD EPYC).", "relaxation of the sheet on the film with PET-MAD and D3, 16 runs (168 atoms): 246 to 609 s each on 4 vCPUs (AMD EPYC, Intel Xeon).", "r²SCAN+rVV10 relaxation of the stack in our DFT code, 16 runs (168 atoms): 70 to 184 s each on 16 vCPUs (AMD EPYC, Intel Xeon)."]}